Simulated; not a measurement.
{"material": "amorphous Sr₀.₆La₀.₄O₁.₂ on 4H-SiC", "family": "amorphous insulators on GaN and silicon carbide", "design": {"channel": "4H-SiC", "host": "Sr", "guest": "La", "share": 0.4, "nitrogen": 0}, "what": "one periodic stack of partly crystallised Sr₀.₆La₀.₄O₁.₂ and 4H-SiC(0001), with two interfaces", "formula": "La16Sr24C120H24O60Si120", "method": "Quenched from the melt with the learned potential PET-MAD, and partly relaxed in r²SCAN with the channel's inner planes held. The barriers use this stack's line-up, HSE06 edges for the channel, and dielectric-dependent PBE0 edges for the vibrating glass. The channel is two mirrored halves, whose backs are capped with hydrogen and face each other across a gap.", "check_against_measurements": {"summary": "Barriers for holes were compared with 18 photoemission values from three groups, mostly of simple oxides on GaN. A change of insulator within one group's values was 0.63 eV off, against 1.03 eV for predicting no change, but among the metal oxides alone it was hardly better than predicting no change. Barriers for electrons failed the same check (1.6 eV off, no better than no change), and oxynitrides, the interface's own dipole and the other properties are unchecked.", "properties": {"barrier for holes": {"bar": "missed, with an error in a change of 0.63 eV, where 0.5 was allowed and predicting no change gives 1.03", "least_change_taken_as_resolved": "0.65 eV"}}, "failed": {"barrier for electrons": "an error in a change of 1.63 eV, against a bar of 0.50 and 1.60 for predicting no change"}}, "known_limit": "Against 12 measured cases on GaN and SiC, ten of this method's conduction edges were within about 0.8 eV, as often high as low. MgO's was about 3 eV too low, and that of an oxide of Al and Ti 1.5 eV too high. So a change in the barrier for electrons between insulators was no better than predicting none.", "caveats": ["By our own rule, a cell is partly crystallised if its cations' strongest Bragg peak is over half a perfect crystal's. Glassy ones have 0.15 to 0.4 of it, and some lie between.", "The hybrid's gaps of these glasses can miss those of real films by about 2 eV either way. Silica's is 9.9 eV against a measured 8.9 (Afanas'ev and Stesmans, 2000), and MgO's barriers on GaN are 2.3 eV for holes and 0.1 for electrons, against a measured 1.2 and 2.8 (Supardan and colleagues, 2019)."], "quench_ps": 13.8, "partly_crystallised": true, "strongest_bragg_peak_of_the_cations": 0.561, "barriers_ev": {"electrons": 0.33, "holes": 0.986}, "r2scan_gap_at_one_k_point_ev": 1.628, "largest_force_left_ev_angstrom": 0.02, "structure_from_learned_potential": {"lattice_angstrom": [[9.228, 5.328, 0.0], [-9.228, 5.328, 0.0], [0.0, 0.0, 49.021]], "sites_fractional": [["Si", 0.0057, 0.4988, 0.5609], ["Si", 0.1685, 0.835, 0.5617], ["Si", 0.9986, 0.0063, 0.5596], ["Si", 0.1706, 0.333, 0.5558], ["Si", 0.336, 0.6687, 0.5601], ["Si", 0.338, 0.1693, 0.5609], ["Si", 0.5003, 0.4986, 0.561], ["Si", 0.6639, 0.8318, 0.56], ["Si", 0.5045, 0.0027, 0.5613], ["Si", 0.6763, 0.3401, 0.5591], ["Si", 0.8357, 0.6708, 0.5607], ["Si", 0.8336, 0.1665, 0.5501], ["C", 0.1685, 0.6682, 0.5473], ["C", 0.3365, 0.0013, 0.5478], ["C", 0.1701, 0.1665, 0.546], ["C", 0.3359, 0.5022, 0.5461], ["C", 0.5005, 0.8356, 0.5466], ["C", 0.5041, 0.3346, 0.5469], ["C", 0.6662, 0.6662, 0.5469], ["C", 0.8313, 0.9984, 0.5451], ["C", 0.6676, 0.1686, 0.5457], ["C", 0.8414, 0.5052, 0.5466], ["C", 0.0031, 0.8391, 0.5475], ["C", 0.0027, 0.3328, 0.5454], ["Si", 0.1668, 0.6678, 0.5086], ["Si", 0.3335, 0.9996, 0.5088], ["Si", 0.1679, 0.1663, 0.5076], ["Si", 0.3342, 0.5005, 0.5077], ["Si", 0.4992, 0.8334, 0.5083], ["Si", 0.5008, 0.334, 0.5084], ["Si", 0.666, 0.6659, 0.5084], ["Si", 0.8326, 0.9982, 0.5066], ["Si", 0.6653, 0.1665, 0.5069], ["Si", 0.8351, 0.502, 0.5083], ["Si", 0.001, 0.8342, 0.5086], ["Si", 0.0011, 0.3343, 0.5065], ["C", 0.1667, 0.5, 0.4949], ["C", 0.3333, 0.8333, 0.4949], ["C", 0.1667, 1.0, 0.4949], ["C", 0.3333, 0.3333, 0.4949], ["C", 0.5, 0.6667, 0.4949], ["C", 0.5, 0.1667, 0.4949], ["C", 0.6667, 0.5, 0.4949], ["C", 0.8333, 0.8333, 0.4949], ["C", 0.6667, 1.0, 0.4949], ["C", 0.8333, 0.3333, 0.4949], ["C", 0.0, 0.6667, 0.4949], ["C", 0.0, 0.1667, 0.4949], ["Si", 0.1667, 0.5, 0.4563], ["Si", 0.3333, 0.8333, 0.4563], ["Si", 0.1667, 1.0, 0.4563], ["Si", 0.3333, 0.3333, 0.4563], ["Si", 0.5, 0.6667, 0.4563], ["Si", 0.5, 0.1667, 0.4563], ["Si", 0.6667, 0.5, 0.4563], ["Si", 0.8333, 0.8333, 0.4563], ["Si", 0.6667, 1.0, 0.4563], ["Si", 0.8333, 0.3333, 0.4563], ["Si", 0.0, 0.6667, 0.4563], ["Si", 0.0, 0.1667, 0.4563], ["C", 0.1667, 0.6667, 0.4434], ["C", 0.3333, 0.0, 0.4434], ["C", 0.1667, 0.1667, 0.4434], ["C", 0.3333, 0.5, 0.4434], ["C", 0.5, 0.8333, 0.4434], ["C", 0.5, 0.3333, 0.4434], ["C", 0.6667, 0.6667, 0.4434], ["C", 0.8333, 0.0, 0.4434], ["C", 0.6667, 0.1667, 0.4434], ["C", 0.8333, 0.5, 0.4434], ["C", 0.0, 0.8333, 0.4434], ["C", 0.0, 0.3333, 0.4434], ["Si", 0.1667, 0.6667, 0.4049], ["Si", 0.3333, 0.0, 0.4049], ["Si", 0.1667, 0.1667, 0.4049], ["Si", 0.3333, 0.5, 0.4049], ["Si", 0.5, 0.8333, 0.4049], ["Si", 0.5, 0.3333, 0.4049], ["Si", 0.6667, 0.6667, 0.4049], ["Si", 0.8333, 0.0, 0.4049], ["Si", 0.6667, 0.1667, 0.4049], ["Si", 0.8333, 0.5, 0.4049], ["Si", 0.0, 0.8333, 0.4049], ["Si", 0.0, 0.3333, 0.4049], ["C", 1.0, 0.5, 0.3922], ["C", 0.1667, 0.8333, 0.3922], ["C", 0.0, 0.0, 0.3922], ["C", 0.1667, 0.3333, 0.3922], ["C", 0.3333, 0.6667, 0.3922], ["C", 0.3333, 0.1667, 0.3922], ["C", 0.5, 0.5, 0.3922], ["C", 0.6667, 0.8333, 0.3922], ["C", 0.5, 1.0, 0.3922], ["C", 0.6667, 0.3333, 0.3922], ["C", 0.8333, 0.6667, 0.3922], ["C", 0.8333, 0.1667, 0.3922], ["Si", 1.0, 0.5, 0.3536], ["Si", 0.1667, 0.8333, 0.3536], ["Si", 0.0, 0.0, 0.3536], ["Si", 0.1667, 0.3333, 0.3536], ["Si", 0.3333, 0.6667, 0.3536], ["Si", 0.3333, 0.1667, 0.3536], ["Si", 0.5, 0.5, 0.3536], ["Si", 0.6667, 0.8333, 0.3536], ["Si", 0.5, 1.0, 0.3536], ["Si", 0.6667, 0.3333, 0.3536], ["Si", 0.8333, 0.6667, 0.3536], ["Si", 0.8333, 0.1667, 0.3536], ["C", 0.1667, 0.6667, 0.3407], ["C", 0.3333, 0.0, 0.3407], ["C", 0.1667, 0.1667, 0.3407], ["C", 0.3333, 0.5, 0.3407], ["C", 0.5, 0.8333, 0.3407], ["C", 0.5, 0.3333, 0.3407], ["C", 0.6667, 0.6667, 0.3407], ["C", 0.8333, 0.0, 0.3407], ["C", 0.6667, 0.1667, 0.3407], ["C", 0.8333, 0.5, 0.3407], ["C", 0.0, 0.8333, 0.3407], ["C", 0.0, 0.3333, 0.3407], ["H", 0.1667, 0.6667, 0.3189], ["H", 0.3333, 0.0, 0.3189], ["H", 0.1667, 0.1667, 0.3189], ["H", 0.3333, 0.5, 0.3189], ["H", 0.5, 0.8333, 0.3189], ["H", 0.5, 0.3333, 0.3189], ["H", 0.6667, 0.6667, 0.3189], ["H", 0.8333, 0.0, 0.3189], ["H", 0.6667, 0.1667, 0.3189], ["H", 0.8333, 0.5, 0.3189], ["H", 0.0, 0.8333, 0.3189], ["H", 0.0, 0.3333, 0.3189], ["Si", 0.0091, 0.5036, 0.999], ["Si", 0.1725, 0.8383, 0.9995], ["Si", 0.9977, 0.003, 0.9966], ["Si", 0.1636, 0.3321, 0.0067], ["Si", 0.3331, 0.6689, 0.0093], ["Si", 0.3338, 0.1682, 0.9988], ["Si", 0.4967, 0.4983, 0.9976], ["Si", 0.6673, 0.8324, 0.9975], ["Si", 0.5044, 0.0056, 0.999], ["Si", 0.6657, 0.3353, 0.9989], ["Si", 0.8367, 0.6668, 0.9964], ["Si", 0.8346, 0.1718, 0.9997], ["C", 0.1673, 0.6699, 0.0143], ["C", 0.3373, 0.0041, 0.0128], ["C", 0.1653, 0.1656, 0.0126], ["C", 0.3329, 0.5002, 0.0133], ["C", 0.5026, 0.8352, 0.0124], ["C", 0.4987, 0.3357, 0.0123], ["C", 0.6667, 0.6654, 0.0107], ["C", 0.8318, 0.0007, 0.0114], ["C", 0.6681, 0.1699, 0.0128], ["C", 0.8382, 0.5019, 0.0112], ["C", 0.0012, 0.8366, 0.0107], ["C", 0.0002, 0.3357, 0.014], ["Si", 0.1655, 0.6674, 0.0526], ["Si", 0.3345, 0.0016, 0.051], ["Si", 0.1658, 0.1651, 0.0517], ["Si", 0.334, 0.4995, 0.0528], ["Si", 0.5017, 0.835, 0.0519], ["Si", 0.5005, 0.3339, 0.0507], ["Si", 0.6677, 0.6663, 0.0501], ["Si", 0.833, 0.9993, 0.0504], ["Si", 0.6665, 0.1675, 0.0511], ["Si", 0.8339, 0.5006, 0.0503], ["Si", 0.9994, 0.834, 0.0501], ["Si", 0.9989, 0.3333, 0.0523], ["C", 0.1667, 0.5, 0.0641], ["C", 0.3333, 0.8333, 0.0641], ["C", 0.1667, 1.0, 0.0641], ["C", 0.3333, 0.3333, 0.0641], ["C", 0.5, 0.6667, 0.0641], ["C", 0.5, 0.1667, 0.0641], ["C", 0.6667, 0.5, 0.0641], ["C", 0.8333, 0.8333, 0.0641], ["C", 0.6667, 1.0, 0.0641], ["C", 0.8333, 0.3333, 0.0641], ["C", 0.0, 0.6667, 0.0641], ["C", 0.0, 0.1667, 0.0641], ["Si", 0.1667, 0.5, 0.1027], ["Si", 0.3333, 0.8333, 0.1027], ["Si", 0.1667, 1.0, 0.1027], ["Si", 0.3333, 0.3333, 0.1027], ["Si", 0.5, 0.6667, 0.1027], ["Si", 0.5, 0.1667, 0.1027], ["Si", 0.6667, 0.5, 0.1027], ["Si", 0.8333, 0.8333, 0.1027], ["Si", 0.6667, 1.0, 0.1027], ["Si", 0.8333, 0.3333, 0.1027], ["Si", 0.0, 0.6667, 0.1027], ["Si", 0.0, 0.1667, 0.1027], ["C", 0.1667, 0.6667, 0.1156], ["C", 0.3333, 0.0, 0.1156], ["C", 0.1667, 0.1667, 0.1156], ["C", 0.3333, 0.5, 0.1156], ["C", 0.5, 0.8333, 0.1156], ["C", 0.5, 0.3333, 0.1156], ["C", 0.6667, 0.6667, 0.1156], ["C", 0.8333, 0.0, 0.1156], ["C", 0.6667, 0.1667, 0.1156], ["C", 0.8333, 0.5, 0.1156], ["C", 0.0, 0.8333, 0.1156], ["C", 0.0, 0.3333, 0.1156], ["Si", 0.1667, 0.6667, 0.1541], ["Si", 0.3333, 0.0, 0.1541], ["Si", 0.1667, 0.1667, 0.1541], ["Si", 0.3333, 0.5, 0.1541], ["Si", 0.5, 0.8333, 0.1541], ["Si", 0.5, 0.3333, 0.1541], ["Si", 0.6667, 0.6667, 0.1541], ["Si", 0.8333, 0.0, 0.1541], ["Si", 0.6667, 0.1667, 0.1541], ["Si", 0.8333, 0.5, 0.1541], ["Si", 0.0, 0.8333, 0.1541], ["Si", 0.0, 0.3333, 0.1541], ["C", 1.0, 0.5, 0.1668], ["C", 0.1667, 0.8333, 0.1668], ["C", 0.0, 0.0, 0.1668], ["C", 0.1667, 0.3333, 0.1668], ["C", 0.3333, 0.6667, 0.1668], ["C", 0.3333, 0.1667, 0.1668], ["C", 0.5, 0.5, 0.1668], ["C", 0.6667, 0.8333, 0.1668], ["C", 0.5, 1.0, 0.1668], ["C", 0.6667, 0.3333, 0.1668], ["C", 0.8333, 0.6667, 0.1668], ["C", 0.8333, 0.1667, 0.1668], ["Si", 1.0, 0.5, 0.2055], ["Si", 0.1667, 0.8333, 0.2055], ["Si", 0.0, 0.0, 0.2055], ["Si", 0.1667, 0.3333, 0.2055], ["Si", 0.3333, 0.6667, 0.2055], ["Si", 0.3333, 0.1667, 0.2055], ["Si", 0.5, 0.5, 0.2055], ["Si", 0.6667, 0.8333, 0.2055], ["Si", 0.5, 1.0, 0.2055], ["Si", 0.6667, 0.3333, 0.2055], ["Si", 0.8333, 0.6667, 0.2055], ["Si", 0.8333, 0.1667, 0.2055], ["C", 0.1667, 0.6667, 0.2183], ["C", 0.3333, 0.0, 0.2183], ["C", 0.1667, 0.1667, 0.2183], ["C", 0.3333, 0.5, 0.2183], ["C", 0.5, 0.8333, 0.2183], ["C", 0.5, 0.3333, 0.2183], ["C", 0.6667, 0.6667, 0.2183], ["C", 0.8333, 0.0, 0.2183], ["C", 0.6667, 0.1667, 0.2183], ["C", 0.8333, 0.5, 0.2183], ["C", 0.0, 0.8333, 0.2183], ["C", 0.0, 0.3333, 0.2183], ["H", 0.1667, 0.6667, 0.2401], ["H", 0.3333, 0.0, 0.2401], ["H", 0.1667, 0.1667, 0.2401], ["H", 0.3333, 0.5, 0.2401], ["H", 0.5, 0.8333, 0.2401], ["H", 0.5, 0.3333, 0.2401], ["H", 0.6667, 0.6667, 0.2401], ["H", 0.8333, 0.0, 0.2401], ["H", 0.6667, 0.1667, 0.2401], ["H", 0.8333, 0.5, 0.2401], ["H", 0.0, 0.8333, 0.2401], ["H", 0.0, 0.3333, 0.2401], ["O", 0.0166, 0.6266, 0.9057], ["O", 0.4159, 0.8784, 0.6965], ["La", 0.3123, 0.2615, 0.683], ["O", 0.4611, 0.6799, 0.9068], ["Sr", 0.4768, 0.1456, 0.9346], ["O", 0.0998, 0.2296, 0.8321], ["O", 0.8376, 0.6622, 0.963], ["O", 0.3228, 0.8913, 0.9113], ["O", 0.0365, 0.0376, 0.778], ["O", 0.7409, 0.2271, 0.6512], ["O", 0.8281, 0.8674, 0.8983], ["O", 0.7043, 0.1933, 0.9127], ["O", 0.3456, 0.0852, 0.6552], ["O", 0.1358, 0.0544, 0.7112], ["La", 0.2497, 0.1444, 0.8101], ["O", 0.4248, 0.3633, 0.7828], ["O", 0.7002, 0.6891, 0.8335], ["O", 0.1948, 0.5816, 0.6503], ["La", 0.9945, 0.342, 0.6767], ["O", 0.0028, 0.8308, 0.6547], ["La", 0.2495, 0.4454, 0.6199], ["O", 0.3332, 0.1731, 0.5939], ["O", 0.1975, 0.5896, 0.7919], ["Sr", 0.7536, 0.5327, 0.6933], ["O", 0.8376, 0.6772, 0.5932], ["Sr", 0.3399, 0.0335, 0.8731], ["La", 0.5607, 0.2886, 0.6278], ["Sr", 0.4519, 0.6252, 0.7854], ["O", 0.5241, 0.3174, 0.7079], ["O", 0.9408, 0.4758, 0.7056], ["Sr", 0.3614, 0.7657, 0.9461], ["La", 0.8807, 0.941, 0.6822], ["O", 0.5999, 0.104, 0.7378], ["O", 0.0444, 0.5102, 0.9671], ["Sr", 0.0763, 0.867, 0.9314], ["Sr", 0.6078, 0.8113, 0.8665], ["La", 0.7818, 0.0466, 0.9322], ["O", 0.3414, 0.6631, 0.593], ["O", 0.4115, 0.4683, 0.6537], ["O", 0.8395, 0.1224, 0.7017], ["La", 0.4069, 0.8825, 0.75], ["Sr", 0.8465, 0.2859, 0.874], ["O", 0.4836, 0.488, 0.5938], ["Sr", 0.1859, 0.8643, 0.689], ["Sr", 0.5719, 0.0601, 0.816], ["O", 0.9884, 0.2222, 0.9051], ["La", 0.9978, 0.3646, 0.8096], ["O", 0.018, 0.3116, 0.7646], ["O", 0.3186, 0.1657, 0.9664], ["O", 0.6974, 0.3378, 0.5913], ["O", 0.1103, 0.9314, 0.8435], ["Sr", 0.8062, 0.0892, 0.7511], ["O", 0.5161, 0.9997, 0.9664], ["La", 0.6086, 0.1023, 0.6896], ["O", 0.0025, 0.5405, 0.8427], ["Sr", 0.63, 0.4341, 0.8203], ["O", 0.8544, 0.1993, 0.9674], ["Sr", 0.6552, 0.6723, 0.6256], ["Sr", 0.9538, 0.6011, 0.6249], ["O", 0.6234, 0.8992, 0.784], ["O", 0.7171, 0.5006, 0.6465], ["O", 0.7728, 0.0647, 0.8472], ["Sr", 0.363, 0.8362, 0.6252], ["O", 0.7487, 0.3121, 0.7972], ["Sr", 0.1934, 0.2494, 0.7471], ["O", 0.4579, 0.2042, 0.8364], ["La", 0.6331, 0.6377, 0.9301], ["O", 0.6711, 0.8465, 0.5922], ["O", 0.0911, 0.2015, 0.6492], ["O", 0.2054, 0.1103, 0.9033], ["O", 0.1702, 0.8355, 0.5952], ["O", 0.1613, 0.7696, 0.7371], ["Sr", 0.5885, 0.3013, 0.7552], ["O", 0.526, 0.0188, 0.5941], ["Sr", 0.773, 0.0664, 0.6181], ["Sr", 0.8791, 0.6756, 0.8714], ["O", 0.191, 0.8281, 0.9676], ["O", 0.0209, 0.4751, 0.5927], ["O", 0.3302, 0.9727, 0.7897], ["O", 0.4635, 0.4935, 0.9652], ["Sr", 0.0047, 0.8605, 0.7458], ["O", 0.6557, 0.3338, 0.9662], ["O", 0.0009, 0.0207, 0.9636], ["O", 0.3734, 0.8324, 0.8465], ["O", 0.8089, 0.7656, 0.7136], ["Sr", 0.8372, 0.9316, 0.8121], ["O", 0.1943, 0.3938, 0.7064], ["O", 0.3775, 0.6535, 0.7411], ["O", 0.6551, 0.83, 0.9644], ["La", 0.1184, 0.5306, 0.7402], ["Sr", 0.235, 0.6656, 0.8852], ["La", 0.0259, 0.0824, 0.8736], ["O", 0.987, 0.0355, 0.5917], ["La", 0.1346, 0.0158, 0.6241], ["O", 0.7056, 0.5084, 0.905], ["Sr", 0.186, 0.2546, 0.9399], ["La", 0.8527, 0.4512, 0.935], ["O", 0.6761, 0.8809, 0.6555], ["Sr", 0.4086, 0.6473, 0.6889], ["La", 0.1833, 0.7656, 0.8182]]}, "structure_after_r2scan": {"lattice_angstrom": [[9.228, 5.328, 0.0], [-9.228, 5.328, 0.0], [0.0, 0.0, 49.021]], "sites_fractional": [["Si", 0.0038, 0.4964, 0.5606], ["Si", 0.1665, 0.832, 0.5617], ["Si", 0.9958, 0.005, 0.5596], ["Si", 0.1683, 0.3311, 0.5506], ["Si", 0.3333, 0.6672, 0.5605], ["Si", 0.3363, 0.1658, 0.561], ["Si", 0.4977, 0.4942, 0.5609], ["Si", 0.6613, 0.8275, 0.5598], ["Si", 0.5019, 0.9995, 0.5615], ["Si", 0.6743, 0.3386, 0.5596], ["Si", 0.8343, 0.6688, 0.5608], ["Si", 0.8309, 0.1632, 0.5503], ["C", 0.1666, 0.6657, 0.5473], ["C", 0.3344, 0.9988, 0.5478], ["C", 0.1687, 0.1648, 0.546], ["C", 0.3336, 0.5003, 0.5462], ["C", 0.4985, 0.8327, 0.5468], ["C", 0.5019, 0.3315, 0.5471], ["C", 0.6641, 0.6626, 0.547], ["C", 0.8288, 0.9958, 0.5451], ["C", 0.6661, 0.1669, 0.5461], ["C", 0.8397, 0.5032, 0.5468], ["C", 0.0014, 0.8379, 0.5477], ["C", 0.9999, 0.3302, 0.5448], ["Si", 0.1664, 0.6677, 0.5087], ["Si", 0.3336, 0.9991, 0.509], ["Si", 0.1678, 0.1654, 0.507], ["Si", 0.3345, 0.5009, 0.5072], ["Si", 0.4986, 0.833, 0.5085], ["Si", 0.501, 0.3334, 0.5086], ["Si", 0.6658, 0.665, 0.5086], ["Si", 0.8317, 0.9977, 0.5067], ["Si", 0.6651, 0.166, 0.5071], ["Si", 0.8349, 0.502, 0.5085], ["Si", 0.0005, 0.8339, 0.5089], ["Si", 0.9999, 0.3338, 0.5058], ["C", 0.1667, 0.5, 0.4949], ["C", 0.3333, 0.8333, 0.4949], ["C", 0.1667, 1.0, 0.4949], ["C", 0.3333, 0.3333, 0.4949], ["C", 0.5, 0.6667, 0.4949], ["C", 0.5, 0.1667, 0.4949], ["C", 0.6667, 0.5, 0.4949], ["C", 0.8333, 0.8333, 0.4949], ["C", 0.6667, 1.0, 0.4949], ["C", 0.8333, 0.3333, 0.4949], ["C", 0.0, 0.6667, 0.4949], ["C", 0.0, 0.1667, 0.4949], ["Si", 0.1667, 0.5, 0.4563], ["Si", 0.3333, 0.8333, 0.4563], ["Si", 0.1667, 1.0, 0.4563], ["Si", 0.3333, 0.3333, 0.4563], ["Si", 0.5, 0.6667, 0.4563], ["Si", 0.5, 0.1667, 0.4563], ["Si", 0.6667, 0.5, 0.4563], ["Si", 0.8333, 0.8333, 0.4563], ["Si", 0.6667, 1.0, 0.4563], ["Si", 0.8333, 0.3333, 0.4563], ["Si", 0.0, 0.6667, 0.4563], ["Si", 0.0, 0.1667, 0.4563], ["C", 0.1667, 0.6667, 0.4434], ["C", 0.3333, 0.0, 0.4434], ["C", 0.1667, 0.1667, 0.4434], ["C", 0.3333, 0.5, 0.4434], ["C", 0.5, 0.8333, 0.4434], ["C", 0.5, 0.3333, 0.4434], ["C", 0.6667, 0.6667, 0.4434], ["C", 0.8333, 0.0, 0.4434], ["C", 0.6667, 0.1667, 0.4434], ["C", 0.8333, 0.5, 0.4434], ["C", 0.0, 0.8333, 0.4434], ["C", 0.0, 0.3333, 0.4434], ["Si", 0.1667, 0.6667, 0.4049], ["Si", 0.3333, 0.0, 0.4049], ["Si", 0.1667, 0.1667, 0.4049], ["Si", 0.3333, 0.5, 0.4049], ["Si", 0.5, 0.8333, 0.4049], ["Si", 0.5, 0.3333, 0.4049], ["Si", 0.6667, 0.6667, 0.4049], ["Si", 0.8333, 0.0, 0.4049], ["Si", 0.6667, 0.1667, 0.4049], ["Si", 0.8333, 0.5, 0.4049], ["Si", 0.0, 0.8333, 0.4049], ["Si", 0.0, 0.3333, 0.4049], ["C", 1.0, 0.5, 0.3922], ["C", 0.1667, 0.8333, 0.3922], ["C", 0.0, 0.0, 0.3922], ["C", 0.1667, 0.3333, 0.3922], ["C", 0.3333, 0.6667, 0.3922], ["C", 0.3333, 0.1667, 0.3922], ["C", 0.5, 0.5, 0.3922], ["C", 0.6667, 0.8333, 0.3922], ["C", 0.5, 1.0, 0.3922], ["C", 0.6667, 0.3333, 0.3922], ["C", 0.8333, 0.6667, 0.3922], ["C", 0.8333, 0.1667, 0.3922], ["Si", 1.0, 0.5, 0.3536], ["Si", 0.1667, 0.8333, 0.3536], ["Si", 0.0, 0.0, 0.3536], ["Si", 0.1667, 0.3333, 0.3536], ["Si", 0.3333, 0.6667, 0.3536], ["Si", 0.3333, 0.1667, 0.3536], ["Si", 0.5, 0.5, 0.3536], ["Si", 0.6667, 0.8333, 0.3536], ["Si", 0.5, 1.0, 0.3536], ["Si", 0.6667, 0.3333, 0.3536], ["Si", 0.8333, 0.6667, 0.3536], ["Si", 0.8333, 0.1667, 0.3536], ["C", 0.1667, 0.6667, 0.3407], ["C", 0.3333, 0.0, 0.3407], ["C", 0.1667, 0.1667, 0.3407], ["C", 0.3333, 0.5, 0.3407], ["C", 0.5, 0.8333, 0.3407], ["C", 0.5, 0.3333, 0.3407], ["C", 0.6667, 0.6667, 0.3407], ["C", 0.8333, 0.0, 0.3407], ["C", 0.6667, 0.1667, 0.3407], ["C", 0.8333, 0.5, 0.3407], ["C", 0.0, 0.8333, 0.3407], ["C", 0.0, 0.3333, 0.3407], ["H", 0.1667, 0.6667, 0.3189], ["H", 0.3333, 0.0, 0.3189], ["H", 0.1667, 0.1667, 0.3189], ["H", 0.3333, 0.5, 0.3189], ["H", 0.5, 0.8333, 0.3189], ["H", 0.5, 0.3333, 0.3189], ["H", 0.6667, 0.6667, 0.3189], ["H", 0.8333, 0.0, 0.3189], ["H", 0.6667, 0.1667, 0.3189], ["H", 0.8333, 0.5, 0.3189], ["H", 0.0, 0.8333, 0.3189], ["H", 0.0, 0.3333, 0.3189], ["Si", 0.0063, 0.502, 0.9986], ["Si", 0.1708, 0.8378, 0.9995], ["Si", 0.9941, 0.9987, 0.997], ["Si", 0.1625, 0.3312, 0.0085], ["Si", 0.3312, 0.6673, 0.0095], ["Si", 0.3325, 0.1679, 0.9986], ["Si", 0.4952, 0.4966, 0.9984], ["Si", 0.6644, 0.8291, 0.9978], ["Si", 0.5025, 0.0033, 0.9989], ["Si", 0.6624, 0.3318, 0.9989], ["Si", 0.8331, 0.6635, 0.9965], ["Si", 0.833, 0.1689, 0.9994], ["C", 0.1654, 0.6683, 0.014], ["C", 0.336, 0.0035, 0.0126], ["C", 0.1632, 0.1643, 0.0124], ["C", 0.3314, 0.4991, 0.0141], ["C", 0.5005, 0.8333, 0.0127], ["C", 0.4972, 0.3338, 0.0125], ["C", 0.6652, 0.6638, 0.0111], ["C", 0.8296, 0.9985, 0.0116], ["C", 0.6669, 0.1676, 0.0127], ["C", 0.8354, 0.4992, 0.0111], ["C", 0.9991, 0.8339, 0.0109], ["C", 0.9985, 0.3342, 0.0138], ["Si", 0.1652, 0.6673, 0.0524], ["Si", 0.3346, 0.0018, 0.0507], ["Si", 0.1654, 0.1648, 0.0517], ["Si", 0.3339, 0.4996, 0.0533], ["Si", 0.5011, 0.8347, 0.0519], ["Si", 0.5005, 0.3335, 0.0507], ["Si", 0.6677, 0.6659, 0.0501], ["Si", 0.8323, 0.9986, 0.0503], ["Si", 0.6661, 0.1668, 0.0508], ["Si", 0.8335, 0.5, 0.0501], ["Si", 0.9989, 0.8334, 0.0499], ["Si", 0.9982, 0.3329, 0.0523], ["C", 0.1667, 0.5, 0.0641], ["C", 0.3333, 0.8333, 0.0641], ["C", 0.1667, 1.0, 0.0641], ["C", 0.3333, 0.3333, 0.0641], ["C", 0.5, 0.6667, 0.0641], ["C", 0.5, 0.1667, 0.0641], ["C", 0.6667, 0.5, 0.0641], ["C", 0.8333, 0.8333, 0.0641], ["C", 0.6667, 1.0, 0.0641], ["C", 0.8333, 0.3333, 0.0641], ["C", 0.0, 0.6667, 0.0641], ["C", 0.0, 0.1667, 0.0641], ["Si", 0.1667, 0.5, 0.1027], ["Si", 0.3333, 0.8333, 0.1027], ["Si", 0.1667, 1.0, 0.1027], ["Si", 0.3333, 0.3333, 0.1027], ["Si", 0.5, 0.6667, 0.1027], ["Si", 0.5, 0.1667, 0.1027], ["Si", 0.6667, 0.5, 0.1027], ["Si", 0.8333, 0.8333, 0.1027], ["Si", 0.6667, 1.0, 0.1027], ["Si", 0.8333, 0.3333, 0.1027], ["Si", 0.0, 0.6667, 0.1027], ["Si", 0.0, 0.1667, 0.1027], ["C", 0.1667, 0.6667, 0.1156], ["C", 0.3333, 0.0, 0.1156], ["C", 0.1667, 0.1667, 0.1156], ["C", 0.3333, 0.5, 0.1156], ["C", 0.5, 0.8333, 0.1156], ["C", 0.5, 0.3333, 0.1156], ["C", 0.6667, 0.6667, 0.1156], ["C", 0.8333, 0.0, 0.1156], ["C", 0.6667, 0.1667, 0.1156], ["C", 0.8333, 0.5, 0.1156], ["C", 0.0, 0.8333, 0.1156], ["C", 0.0, 0.3333, 0.1156], ["Si", 0.1667, 0.6667, 0.1541], ["Si", 0.3333, 0.0, 0.1541], ["Si", 0.1667, 0.1667, 0.1541], ["Si", 0.3333, 0.5, 0.1541], ["Si", 0.5, 0.8333, 0.1541], ["Si", 0.5, 0.3333, 0.1541], ["Si", 0.6667, 0.6667, 0.1541], ["Si", 0.8333, 0.0, 0.1541], ["Si", 0.6667, 0.1667, 0.1541], ["Si", 0.8333, 0.5, 0.1541], ["Si", 0.0, 0.8333, 0.1541], ["Si", 0.0, 0.3333, 0.1541], ["C", 1.0, 0.5, 0.1668], ["C", 0.1667, 0.8333, 0.1668], ["C", 0.0, 0.0, 0.1668], ["C", 0.1667, 0.3333, 0.1668], ["C", 0.3333, 0.6667, 0.1668], ["C", 0.3333, 0.1667, 0.1668], ["C", 0.5, 0.5, 0.1668], ["C", 0.6667, 0.8333, 0.1668], ["C", 0.5, 1.0, 0.1668], ["C", 0.6667, 0.3333, 0.1668], ["C", 0.8333, 0.6667, 0.1668], ["C", 0.8333, 0.1667, 0.1668], ["Si", 1.0, 0.5, 0.2055], ["Si", 0.1667, 0.8333, 0.2055], ["Si", 0.0, 0.0, 0.2055], ["Si", 0.1667, 0.3333, 0.2055], ["Si", 0.3333, 0.6667, 0.2055], ["Si", 0.3333, 0.1667, 0.2055], ["Si", 0.5, 0.5, 0.2055], ["Si", 0.6667, 0.8333, 0.2055], ["Si", 0.5, 1.0, 0.2055], ["Si", 0.6667, 0.3333, 0.2055], ["Si", 0.8333, 0.6667, 0.2055], ["Si", 0.8333, 0.1667, 0.2055], ["C", 0.1667, 0.6667, 0.2183], ["C", 0.3333, 0.0, 0.2183], ["C", 0.1667, 0.1667, 0.2183], ["C", 0.3333, 0.5, 0.2183], ["C", 0.5, 0.8333, 0.2183], ["C", 0.5, 0.3333, 0.2183], ["C", 0.6667, 0.6667, 0.2183], ["C", 0.8333, 0.0, 0.2183], ["C", 0.6667, 0.1667, 0.2183], ["C", 0.8333, 0.5, 0.2183], ["C", 0.0, 0.8333, 0.2183], ["C", 0.0, 0.3333, 0.2183], ["H", 0.1667, 0.6667, 0.2401], ["H", 0.3333, 0.0, 0.2401], ["H", 0.1667, 0.1667, 0.2401], ["H", 0.3333, 0.5, 0.2401], ["H", 0.5, 0.8333, 0.2401], ["H", 0.5, 0.3333, 0.2401], ["H", 0.6667, 0.6667, 0.2401], ["H", 0.8333, 0.0, 0.2401], ["H", 0.6667, 0.1667, 0.2401], ["H", 0.8333, 0.5, 0.2401], ["H", 0.0, 0.8333, 0.2401], ["H", 0.0, 0.3333, 0.2401], ["O", 0.9946, 0.6208, 0.9059], ["O", 0.3876, 0.8519, 0.697], ["La", 0.2796, 0.2295, 0.683], ["O", 0.4254, 0.6434, 0.9087], ["Sr", 0.4597, 0.1296, 0.9341], ["O", 0.0444, 0.1805, 0.8318], ["O", 0.8298, 0.6557, 0.9633], ["O", 0.3177, 0.8731, 0.9116], ["O", 0.9857, 0.997, 0.7773], ["O", 0.7084, 0.1946, 0.6513], ["O", 0.786, 0.8424, 0.8993], ["O", 0.6885, 0.1844, 0.9132], ["O", 0.3233, 0.0574, 0.6548], ["O", 0.1065, 0.0218, 0.7113], ["La", 0.1995, 0.0976, 0.8097], ["O", 0.376, 0.3195, 0.7831], ["O", 0.6555, 0.6508, 0.8345], ["O", 0.1871, 0.5705, 0.6497], ["La", 0.9573, 0.3013, 0.6764], ["O", 0.9767, 0.8084, 0.654], ["La", 0.2378, 0.4346, 0.621], ["O", 0.3232, 0.1639, 0.5939], ["O", 0.1508, 0.5468, 0.7917], ["Sr", 0.7228, 0.5024, 0.6931], ["O", 0.8369, 0.6744, 0.5934], ["Sr", 0.2937, 0.9893, 0.8728], ["La", 0.544, 0.2626, 0.6277], ["Sr", 0.405, 0.5827, 0.7859], ["O", 0.5008, 0.2757, 0.7065], ["O", 0.9122, 0.4469, 0.7034], ["Sr", 0.3474, 0.7512, 0.9472], ["La", 0.851, 0.9093, 0.6823], ["O", 0.5634, 0.0691, 0.7399], ["O", 0.04, 0.5083, 0.9666], ["Sr", 0.0508, 0.8445, 0.9329], ["Sr", 0.5642, 0.7747, 0.867], ["La", 0.7587, 0.0328, 0.9328], ["O", 0.3355, 0.6555, 0.5932], ["O", 0.3862, 0.4413, 0.6545], ["O", 0.8063, 0.0906, 0.7017], ["La", 0.3686, 0.8443, 0.7504], ["Sr", 0.8109, 0.2486, 0.8721], ["O", 0.4712, 0.4782, 0.5934], ["Sr", 0.1542, 0.8276, 0.6886], ["Sr", 0.5242, 0.0192, 0.816], ["O", 0.9626, 0.1971, 0.9043], ["La", 0.949, 0.3241, 0.8084], ["O", 0.9664, 0.2702, 0.7637], ["O", 0.3142, 0.167, 0.9662], ["O", 0.6934, 0.3386, 0.5918], ["O", 0.0621, 0.8888, 0.8443], ["Sr", 0.7651, 0.0396, 0.7505], ["O", 0.5129, 0.9931, 0.9663], ["La", 0.5705, 0.0827, 0.6915], ["O", 0.9563, 0.4993, 0.8433], ["Sr", 0.5766, 0.3918, 0.822], ["O", 0.8553, 0.1948, 0.967], ["Sr", 0.6442, 0.6541, 0.625], ["Sr", 0.9334, 0.5766, 0.6247], ["O", 0.574, 0.8555, 0.7845], ["O", 0.6977, 0.4778, 0.6462], ["O", 0.7193, 0.0212, 0.8473], ["Sr", 0.358, 0.8266, 0.6261], ["O", 0.7008, 0.2772, 0.799], ["Sr", 0.147, 0.2111, 0.7473], ["O", 0.4064, 0.1588, 0.8365], ["La", 0.6147, 0.6233, 0.9303], ["O", 0.6684, 0.8367, 0.5921], ["O", 0.067, 0.1717, 0.6499], ["O", 0.1699, 0.0752, 0.9035], ["O", 0.1668, 0.8279, 0.5951], ["O", 0.1256, 0.7301, 0.7359], ["Sr", 0.5478, 0.2642, 0.7561], ["O", 0.521, 0.0133, 0.5943], ["Sr", 0.7581, 0.0444, 0.6194], ["Sr", 0.8446, 0.6417, 0.8705], ["O", 0.1884, 0.8288, 0.9676], ["O", 0.0171, 0.4625, 0.5922], ["O", 0.2768, 0.9275, 0.7899], ["O", 0.4551, 0.4918, 0.9667], ["Sr", 0.9761, 0.827, 0.7457], ["O", 0.647, 0.3244, 0.9663], ["O", 0.9944, 0.0111, 0.9641], ["O", 0.3277, 0.789, 0.8473], ["O", 0.7797, 0.7351, 0.714], ["Sr", 0.7894, 0.8918, 0.8124], ["O", 0.16, 0.3571, 0.7059], ["O", 0.3382, 0.6146, 0.7411], ["O", 0.6478, 0.822, 0.9648], ["La", 0.0798, 0.4924, 0.7394], ["Sr", 0.2053, 0.6348, 0.8872], ["La", 0.9869, 0.0452, 0.8737], ["O", 0.9875, 0.043, 0.5912], ["La", 0.1171, 0.9923, 0.6236], ["O", 0.6792, 0.4839, 0.9062], ["Sr", 0.1631, 0.2304, 0.938], ["La", 0.8366, 0.4352, 0.9347], ["O", 0.6529, 0.85, 0.6542], ["Sr", 0.3759, 0.6183, 0.6891], ["La", 0.1374, 0.7199, 0.8189]]}, "definitions": "The barrier for holes is the channel's valence edge less the insulator's, and that for electrons is the insulator's conduction edge less the channel's. By our own rule, the glass's valence edge passes over one filled level for every 20 anions, which in oxides usually puts it 0.2 to 0.7 eV under the highest, and with nitrogen can put it further. Its conduction edge passes over up to as many empty levels that are spread over fewer than ten atoms.", "run_times": ["r²SCAN and HSE06 on the channel's crystal (8 atoms): 8 s on 16 vCPUs (Intel Xeon).", "melt, quench and vibrations of the glass with PET-MAD, 6 runs (99 atoms): 1,492 to 2,119 s each on 4 vCPUs (AMD EPYC).", "r²SCAN relaxation of the glass in the DFT code, 6 runs (99 atoms): 334 to 785 s each on 16 vCPUs (AMD EPYC, Intel Xeon).", "levels of the glass in the DFT code, once with HSE06 and twice with dielectric-dependent PBE0, 6 runs (99 atoms): 349 to 978 s each on 16 vCPUs (AMD EPYC, Intel Xeon).", "melt and quench of the insulator on the channel with PET-MAD, 10 runs (268 atoms): 1,048 to 1,860 s each on 16 vCPUs (AMD EPYC).", "r²SCAN relaxation of the stack in the DFT code, 10 runs (364 atoms): 319 to 863 s each on 16 vCPUs (Intel Xeon)."]}